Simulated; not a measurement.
{"formula": "NiF2", "space_group": "Pbcn", "property": "relaxed structure and formation energy", "method": {"name": "r²SCAN+U (U = 2.4 eV on Ni)", "program": "dft", "known_error": "On oxides and halides with a U in our tests, it missed measured formation enthalpies by 0.03 eV per atom and volumes by 1% on average. Its competing phases and elements may have used any of our builds. Put on one zero, their energies agreed within 0.13 meV per atom in nine of ten, but about one magnetic run in fifty ended in another state."}, "notes": ["A learned potential took the relaxation's first steps, and DFT finished it. No distortion of lower symmetry was looked for, except any that an order of spins or orbitals brings, so the crystal may be unstable against one.", "The hull is built from a list of measured and predicted phases of these elements, in the same method. Most of those were relaxed by a learned potential and then loosely by DFT, which in a few left the potential's cell as it was.", "The energies of the metals with a U, and of O₂, F₂ and Cl₂, each have a shift that is fitted to measured formation enthalpies.", "In our tests on fluorides of Cr and Co, the method favoured the metal's higher valence by about 0.2 eV per metal atom, which bears on the energy above the hull.", "The formation energy is relative to Ni's fitted energy and F₂'s fitted energy.", "In our tests on five chlorides and bromides, the gap in r²SCAN with a U was up to 1.5 eV too narrow. We have tested no fluoride, whose gap may be several eV too narrow.", "r²SCAN+U can choose the wrong magnetic order, or give one to a crystal that really has none."], "caution": "Some of these results are doubtful; see the notes after them.", "structure": {"cell": {"a": 4.548, "b": 5.638, "c": 5.122}, "sites": [["Ni", "4c", 0, 0.1458, 0.25], ["F", "8d", 0.2354, 0.1165, 0.5816]], "relaxed_in": "r²SCAN+U (U = 2.4 eV on Ni)", "before_relaxation": {"source": "a calculated one from the Alexandria database", "space_group": "Pbcn", "cell": {"a": 4.593, "b": 5.688, "c": 5.178}, "sites": [["Ni", "4c", 0, 0.1482, 0.25], ["F", "8d", 0.2347, 0.1149, 0.5816]]}}, "values": {"formation_energy_eV_per_atom": -2.299, "energy_above_hull_meV_per_atom": 10, "band_gap_eV": 4.92, "gap_is_direct": false, "least_direct_gap_eV": 4.97, "density_g_per_cm3": 4.89, "volume_Å3_per_atom": 10.95, "magnetic_order": "antiferromagnetic", "kind_of_order_is_decided_in_this_method": true, "net_moment_μB_per_formula_unit": 0.0, "dimensions_of_bonding": 3, "is_polar": false, "nearest_neighbours_Å": {"Ni–F": 2.0}, "neighbours": {"Ni": "6 F (2 at 2.00, 2 at 2.01 and 2 at 2.02 Å) [NiF₆ octahedron, angles 82 to 96°]", "F": "3 Ni (1 at 2.00, 1 at 2.01 and 1 at 2.02 Å)"}, "shortest_distances_of_other_pairs_Å": {"Ni–Ni": 3.04}, "lowest_mixture_of_other_formulas": [{"formula": "NiF3", "space_group": "R-3", "share_of_atoms": 0.889, "formation_energy_eV_per_atom": -1.849, "structure_is_from": "the Materials Project"}, {"formula": "Ni", "share_of_atoms": 0.111}], "energy_above_that_mixture_meV_per_atom": -656}, "measured": ["Measured on NiF2 (P42/mnm): band gap 9.0 eV.", "Measured on NiF2 (tetragonal, P42/mnm): density 4.7 g/cm³.", "Measured on NiF2 (P42/mnm): formation enthalpy -656.8 kJ/mol (at 298 K, by fluorine bomb calorimetry).", "Measured on NiF2 (P42/mnm): formation enthalpy -667.3 kJ/mol (298 K).", "Measured on NiF2 (TiO2 type): formation enthalpy -651 kJ/mol.", "Measured on NiF2 (P42/mnm): volume 11.11 Å³/atom (diffraction)."], "notes_on_the_results": {"notes": ["Through its 6 F, Ni shares edges with 2 Ni, and corners with 8 Ni (Ni–F–Ni 129°).", "The crystal lies 10 meV per atom above another structure of this formula, a measured one (COD 2100985) in space group P4_2/mnm. That structure has a formation energy of −2.309 eV per atom and 11.2 Å³ per atom, and is listed with 6 atoms in its primitive cell. On its own mesh of k-points, that structure's gap is 4.8 eV in r²SCAN+U (a full calculation may find another magnetic order, and a gap that differs by about 1 eV).", "The relaxed crystal is itself among the listed phases, one built by analogy with a form of MnF₂.", "The lowest calculated mixture of competing phases rests on the fitted energy of Ni, with which that metal's compounds are usually off by 0.1 eV for each of its atoms, and seldom by over 0.3. Alloys and other metal-rich compounds of Ni are left out in r²SCAN+U, and one of them might lower the mixture.", "Occupations of the d shells' natural orbitals, out of 1 for each spin, with U = 2.4 eV on Ni: Ni, majority 1.00 × 5 and minority 1.00 × 3, 0.10 × 2.", "The band gap is indirect, from Γ to a point near k = (0.37, 0.5, 0.27). The least direct gap lies at the zone-boundary point k = (0.5, 0.5, 0). Here k is in the reciprocal axes of the conventional cell."]}, "run_times": {"relaxation_and_ground_state": ["The learned potential PET-OMat, first guess at the structure, which DFT may not use (12 atoms): 9 s on 4 vCPUs (AMD EPYC).", "r²SCAN+U single point, 18 runs: from 6 s (12 atoms, 72 k-points, light settings) to 23 s (12 atoms, 300 k-points, spin-polarised) on 4 vCPUs (AMD EPYC), summing to 4.0 min.", "r²SCAN+U single point, 4 runs (spin-polarised): from 7 s (24 atoms, 48 k-points, light settings) to 9 s (12 atoms, 300 k-points) on 16 vCPUs (AMD EPYC), summing to 32 s.", "r²SCAN+U relaxation, 2 runs (12 atoms, spin-polarised, 5 steps): 9 s (72 k-points) and 17 s (300 k-points) on 16 vCPUs (AMD EPYC).", "r²SCAN+U single point with band energies, 2 runs (12 atoms, 300 k-points, spin-polarised): 15 s (bands at 72 k-points) and 21 s (bands at 167 k-points) on 16 vCPUs (AMD EPYC).", "Together these used 42 vCPU-minutes."]}}